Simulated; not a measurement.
{"formula": "YFeO3", "space_group": "Pnma", "property": "quasiparticle band gap", "method": {"name": "G₀W₀ from r²SCAN, without phonons or spin–orbit coupling, but for the values that name the coupling", "program": "VASP 6.6.1", "known_error": "In our tests on 16 magnetic insulators of 3d metals, G₀W₀ from r²SCAN missed the measured gap, mostly an optical one, by 0.35 eV on average and by 1.1 at worst, and was usually too narrow."}, "notes": ["The d orbitals of Fe are filled as in the ground state, but neither r²SCAN nor G₀W₀ has a U.", "Excitations within a partly filled d shell can absorb light far below this gap.", "VASP gives the quasiparticle levels, in the ground state's magnetic order, and our own scripts extrapolate them in k-points and basis and interpolate them between k-points.", "Coordinates of k are in the reciprocal axes of the conventional cell.", "The remaining notes are on the crystal's structure and ground state.", "r²SCAN+U can choose the wrong magnetic order, or give one to a crystal that really has none."], "caution": "Some of these results are doubtful; see the notes after them.", "structure": {"cell": {"a": 5.602, "b": 7.628, "c": 5.286}, "sites": [["Y", "4c", 0.0687, 0.25, 0.4811], ["Fe", "4a", 0, 0, 0], ["O", "4c", 0.459, 0.25, 0.6128], ["O", "8d", 0.1958, 0.558, 0.6929]], "relaxed_in": "r²SCAN+U (U = 2.5 eV on Fe)", "starting_structure": "a measured one from the Crystallography Open Database"}, "values": {"band_gap_eV": 2.93, "gap_type": "direct, or nearly so", "valence_top_at": "zone-boundary point k = (0, 0.5, 0.5)", "conduction_bottom_at": "zone-boundary point k = (0, 0.5, 0.5)", "least_direct_gap_eV": 2.93, "numerical_error_eV": 0.09, "band_gap_with_spin_orbit_eV": 2.86, "band_gap_in_r²SCAN_eV": 1.69, "quasiparticle_weight_at_valence_top": 0.72, "quasiparticle_weight_at_conduction_bottom": 0.65}, "measured": ["Measured: band gap 2.6 eV.", "Measured: band gap 2.58 eV.", "Measured: band gap 2.6 eV (n-type electrode)."], "ground_state": {"method": "r²SCAN+U", "program": "our DFT code", "energy_above_hull_meV_per_atom": 0, "band_gap_eV": 2.69, "magnetic_order": "antiferromagnetic"}, "notes_on_the_results": {"notes": ["Other k-points, in another valley or along a flat band, lie so near an edge in energy that whether the gap is direct is too close to tell.", "By their charge within the atoms' spheres, the states at the top are 49% O p and 35% Fe d, and those at the bottom 78% Fe d. In these runs r²SCAN's own gap is 1.69 eV. The electrons' permittivity ε∞, in the RPA on r²SCAN's orbitals, is 6.3 on the finest mesh. The quasiparticles' weights Z are 0.72 at the top and 0.65 at the bottom.", "Convergence: meshes of 4 and 8 k-points, with the screening and the empty bands cut off at 100 eV, put the two edge states 3.30 eV apart. Extrapolating the mesh changes that by 0.00 eV, and extrapolating the basis by −0.37 eV. These steps are numerical, and only their sum is G₀W₀'s gap. The basis's effect was found on a coarse mesh, with cutoffs of up to 360 eV, and carried to these states by a fit on their orbitals. The gap's numerical error is about ±0.09 eV, mostly from the basis.", "With spin–orbit coupling and the spins along c, the gap is 2.86 eV. The shifts are those of like states in self-consistent r²SCAN+U, at the edges' k-points and others near them in energy. That run has a U of 4 eV, starts from the collinear filling of the d orbitals, and tries no other."]}, "run_times": {"this_property": ["Our DFT code, r²SCAN+U single point with band energies (20 atoms, 180 k-points, bands at 1 k-point, spin-polarised): 15 s on 16 vCPUs (AMD EPYC)."]}}